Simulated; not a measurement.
{"formula": "Th6PSe3S2", "space_group": "C2/m", "property": "electric field gradients and quadrupole couplings", "method": {"name": "r²SCAN+rVV10", "program": "dft", "known_error": "In our tests on 74 crystals, 83 quadrupole couplings of various elements lay typically 10% from the measured ones, and within 25% four times in five, though small ones can be far off."}, "notes": ["The gradients are for atoms at rest. Vzz is the tensor's principal value of largest size. A coupling is the size of eQVzz/h, for the isotope's tabulated quadrupole moment Q (Stone, IAEA, INDC(NDS)-0833, 2021). A site's number counts its element's sites in the structure's order.", "Spin–orbit coupling is left out, which can move the gradients at and beside Th. In our tests it moved some heavy elements' by next to nothing, and Bi's in Bi₂Se₃ by over half.", "We haven't compared a gradient at Th1 and Th2 with measurement, so the known error doesn't cover it."], "caution": "Some of these results are doubtful; see the notes after them.", "structure": {"cell": {"a": 7.063, "b": 12.299, "c": 7.282, "beta": 109.09}, "sites": [["Th", "4i", 0.2567, 0, 0.7697], ["Th", "8j", 0.2438, 0.1664, 0.2319], ["P", "2a", 0, 0, 0], ["Se", "2d", 0, 0.5, 0.5], ["Se", "4h", 0, 0.1651, 0.5], ["S", "4g", 0, 0.3328, 0]], "relaxed_in": "r²SCAN+rVV10", "starting_structure": "a calculated one from the Alexandria database"}, "values": {"sites": {"Th1": {"Vzz_1e21_V_per_m2": -6.79, "asymmetry": 0.01, "isotope": "229Th", "quadrupole_coupling_size_MHz": 510, "highest_NQR_line_MHz": 153}, "Th2": {"Vzz_1e21_V_per_m2": -6.36, "asymmetry": 0.16, "isotope": "229Th", "quadrupole_coupling_size_MHz": 479, "highest_NQR_line_MHz": 143}, "P": {"Vzz_1e21_V_per_m2": 0.38, "asymmetry": 0.31}, "Se1": {"Vzz_1e21_V_per_m2": 0.89, "asymmetry": 0.92}, "Se2": {"Vzz_1e21_V_per_m2": 0.95, "asymmetry": 0.29}, "S": {"Vzz_1e21_V_per_m2": 0.4, "asymmetry": 0.0, "Vzz_axis": "at 47° to its shortest bond (to Th)", "isotope": "33S", "quadrupole_coupling_size_MHz": 0.668, "highest_NQR_line_MHz": 0.334}}}, "ground_state": {"method": "r²SCAN+rVV10", "program": "dft", "energy_above_hull_meV_per_atom": 0, "magnetic_order": "none"}, "notes_on_the_results": {"notes": ["By Löwdin's projections, S's p orbital along the axis of Vzz holds 1.48 electrons, and the two across it 1.47 each on average. These counts move charge from anions to cations, so they compare only between sites with like neighbours, and to about 0.03 electron. In our tests an imbalance of under 0.2 electron followed the gradient poorly.", "At Th1, Th2, P, Se1 and Se2, a coarser mesh of k-points may change the gradient by up to a quarter, or by 0.04 × 10²¹ V/m² where it is small.", "Where the asymmetry is near 1, Vzz's sign and axis say little."]}, "run_times": {"this_property": ["r²SCAN+rVV10 single point with electric field gradients, 2 runs (12 atoms): 32 s (288 k-points) and 38 s (648 k-points) on 16 vCPUs (Intel Xeon).", "r²SCAN+rVV10 single point (12 atoms, 288 k-points): 2.6 min on 16 vCPUs (Intel Xeon).", "Together these used 61 vCPU-minutes."]}}